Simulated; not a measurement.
{"formula": "Sc3CoGa3Sn2", "space_group": "P-62m", "property": "Bader charges", "method": {"name": "r²SCAN, with Bader's analysis of the density", "program": "our DFT code", "known_error": "In our tests on over 100 crystals, our DFT code's and VASP's mean charges of an element differed by 0.01 e in the median, and by about 0.3 e at most, in perchlorates, where our DFT code's match a calculation with all the electrons."}, "notes": ["A Bader charge is not an oxidation state: in a salt it's usually smaller, and in an alloy it also counts how the atoms share the space.", "Our own script averages the atoms' charges, and gives any maximum of the density on a bond between two like atoms of a non-metal or metalloid to those atoms.", "Electrons between the atoms, as in an electride, count as an atom's unless the density has a maximum there.", "The values leave out spin–orbit coupling.", "The remaining notes are on the crystal's structure and ground state.", "r²SCAN puts the magnetic metals Cr, Fe and Co too low in energy beside many of their compounds, so one that has been made can seem unstable, most of all where that element is among its competing phases."], "values": {"mean_charges_e": {"Sc": 1.48, "Co": -0.96, "Ga": -0.25, "Sn": -1.36}, "mean_basin_volumes_Å3": {"Sc": 12.2, "Co": 16.6, "Ga": 18.5, "Sn": 31.1}}, "structure": {"cell": {"a": 6.982, "c": 4.046}, "sites": [["Sc", "3f", 0.3694, 0, 0], ["Co", "1a", 0, 0, 0], ["Ga", "3g", 0.7782, 0, 0.5], ["Sn", "2d", "1/3", "2/3", 0.5]], "relaxed_in": "r²SCAN", "starting_structure": "a calculated one from the Alexandria database"}, "ground_state": {"method": "r²SCAN", "program": "our DFT code", "energy_above_hull_meV_per_atom": 38, "magnetic_order": "none"}, "run_times": {"this_property": ["Our DFT code, r²SCAN single point with Bader charges (9 atoms, 588 k-points): 45 s on 4 vCPUs (AMD EPYC)."]}}